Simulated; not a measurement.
{"formula": "PdPt14Al", "space_group": "Amm2", "property": "relaxed structure and formation energy", "method": {"name": "r²SCAN", "program": "dft", "known_error": "On alloys and other crystals with few anions or none in our tests, it missed measured formation enthalpies by 0.05 eV per atom and volumes by 1.5% on average. Its competing phases and elements may have used any of our builds. Put on one zero, their energies agreed within 0.13 meV per atom in nine of ten, but about one magnetic run in fifty ended in another state."}, "notes": ["A learned potential took the relaxation's first steps, and DFT finished it. No distortion of lower symmetry was looked for, except any that an order of spins or orbitals brings, so the crystal may be unstable against one.", "The values with spin–orbit coupling rest on a further run, with no atom moved. All the others leave it out.", "The hull is built from a list of measured and predicted phases of these elements, in the same method. Most of those were relaxed by a learned potential and then loosely by DFT, which in a few left the potential's cell as it was.", "In our tests the cohesive energies of 22 transition metals missed by 0.4 eV per atom on average, and a compound carries its elements' errors in proportion.", "The states at the Fermi level are averaged over about 0.1 eV.", "A label such as Pt1 counts that element's sites, in the structure's order.", "The formation energy is relative to fcc Pd (ferromagnetic in r²SCAN, unlike the real metal; the moments lower that metal by about 10 meV per Pd atom), fcc Pt and fcc Al.", "Our list of phases has no other structure of this formula, so none was compared."], "values": {"formation_energy_eV_per_atom": -0.154, "energy_above_hull_meV_per_atom": 45, "cohesive_energy_eV_per_atom": 5.61, "band_gap_eV": 0.0, "states_at_fermi_level_per_eV_per_atom": 1.53, "unenhanced_sommerfeld_coefficient_mJ_per_K2_per_mol_of_atoms": 3.6, "density_g_per_cm3": 19.58, "volume_Å3_per_atom": 15.18, "magnetic_order": "none", "formation_energy_with_spin_orbit_eV_per_atom": -0.151, "band_gap_with_spin_orbit_eV": 0.0, "states_at_fermi_level_with_spin_orbit_per_eV_per_atom": 1.4, "dimensions_of_bonding": 3, "is_polar": true, "nearest_neighbours_Å": {"Pt–Al": 2.72, "Pt–Pt": 2.73, "Pd–Pt": 2.74}, "neighbours": {"Pd": "10 Pt (2 at 2.74, 4 at 2.77 and 4 at 2.78 Å) and 2 Al at 2.75 Å [anticuboctahedron]", "Pt1, Pt2 and Pt6": "12 Pt at 2.75 to 2.87 Å [anticuboctahedron]", "Pt3": "1 Al at 2.72 Å and 11 Pt at 2.73 to 2.87 Å [cuboctahedron]", "Pt4": "11 Pt at 2.75 to 2.82 Å and 1 Pd at 2.77 Å [cuboctahedron]", "Pt5": "2 Al at 2.72 and 2.80 Å, 8 Pt at 2.73 to 2.81 Å and 2 Pd at 2.74 and 2.77 Å [anticuboctahedron]", "Pt7": "10 Pt at 2.73 to 2.86 Å, 1 Al at 2.76 Å and 1 Pd at 2.78 Å [cuboctahedron]", "Al": "10 Pt (4 at 2.72, 4 at 2.76 and 2 at 2.80 Å) and 2 Pd at 2.75 Å [anticuboctahedron]"}, "lowest_mixture_of_other_formulas": [{"formula": "Pt8Al", "space_group": "I4/mmm", "share_of_atoms": 0.562, "formation_energy_eV_per_atom": -0.34, "structure_is_from": "OQMD"}, {"formula": "PdPt3", "space_group": "Cmmm", "share_of_atoms": 0.25, "formation_energy_eV_per_atom": -0.03, "structure_is_from": "Alexandria"}, {"formula": "Pt", "share_of_atoms": 0.188}], "energy_above_that_mixture_meV_per_atom": 45}, "structure": {"cell": {"a": 9.229, "b": 5.504, "c": 9.563}, "sites": [["Pd", "2a", 0, 0, 0], ["Pt", "2b", 0.5, 0, 0.1781], ["Pt", "2b", 0.5, 0, 0.677], ["Pt", "4c", 0.2411, 0, 0.3421], ["Pt", "4c", 0.2499, 0, 0.8399], ["Pt", "4d", 0, 0.2478, 0.7511], ["Pt", "4e", 0.5, 0.2495, 0.4277], ["Pt", "8f", 0.2443, 0.2486, 0.5895], ["Al", "2a", 0, 0, 0.5053]], "relaxed_in": "r²SCAN", "before_relaxation": {"source": "a calculated one from the Alexandria database", "space_group": "Amm2", "cell": {"a": 9.275, "b": 5.559, "c": 9.651}, "sites": [["Pd", "2a", 0, 0, 0], ["Pt", "2b", 0.5, 0, 0.1736], ["Pt", "2b", 0.5, 0, 0.6725], ["Pt", "4c", 0.242, 0, 0.3398], ["Pt", "4c", 0.2503, 0, 0.8377], ["Pt", "4d", 0, 0.2477, 0.751], ["Pt", "4e", 0.5, 0.2492, 0.4233], ["Pt", "8f", 0.2447, 0.2483, 0.5872], ["Al", "2a", 0, 0, 0.5042]]}}, "notes_on_the_results": {"notes": ["No lower state came from starting with parallel or opposed spins. The first, coarse run had moments, which died in the relaxation."]}, "run_times": {"relaxation_and_ground_state": ["The learned potential PET-MAD, first guess at the structure, which DFT may not use (16 atoms): 13 s on 4 vCPUs (AMD EPYC).", "r²SCAN single point, 2 runs (16 atoms): 26 s (128 k-points, light settings) and 31 s (48 k-points, spin-polarised) on 4 vCPUs (AMD EPYC).", "r²SCAN single point, 22 runs (16 atoms): from 13 s (128 k-points, spin-polarised, light settings) to 68 s (1,008 k-points) on 16 vCPUs, summing to 13 min.", "r²SCAN relaxation, 2 runs (16 atoms, 180 k-points, spin-polarised, 6 steps): 92 to 99 s each on 16 vCPUs (Intel Xeon).", "r²SCAN single point with band energies (16 atoms, 180 k-points, bands at 154 k-points): 36 s on 16 vCPUs (Intel Xeon).", "r²SCAN single point with density of states (16 atoms, 108 k-points, 864-point k-mesh for the density of states): 17 s on 16 vCPUs (AMD EPYC).", "r²SCAN+SOC single point with density of states (16 atoms, 108 k-points, 864-point k-mesh for the density of states): 2.7 min on 16 vCPUs (Intel Xeon).", "Together these used 5.4 vCPU-hours."]}}